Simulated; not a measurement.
{"formula": "TbPdAs", "space_group": "Pnma", "property": "electron–phonon coupling and superconductivity", "method": {"name": "An attempt at harmonic phonons and their coupling to the electrons by linear response in r²SCAN, without spin–orbit coupling, and then at the isotropic Eliashberg equations, with an assumed μ* of 0.13, the conventional value (arXiv:cond-mat/9604124), which we take at the phonons' root mean square energy", "program": "our DFT code", "known_error": "In our tests on 39 superconductors it gave 0.3 to 5.5 times the measured transition temperature, and typically 1.3 times, on 20 its λ was typically 1.5 times the value inferred from experiment, and a few metals that hardly superconduct, or don't, got transitions of up to 12 K, but no crystal in those tests has 4f moments. Those runs had passed the checks that this one failed."}, "notes": ["Our DFT code relaxed the crystal again in r²SCAN, where its volume is the same. Linear response gave its harmonic phonons and their coupling to the electrons, on a mesh that stands for a supercell 13 Å wide. The electrons' smearing of 0.4 eV, with which the phonons were calculated, can hide a weak charge-density wave. For the sums over the Fermi surface, the phonons and their coupling were interpolated onto a much denser mesh.", "The 4f moments of Tb, which would break the pairs and could remove any transition, are left out.", "The remaining notes are on the crystal's structure and ground state.", "Tb is calculated as trivalent, with its 4f electrons held in the core, so their moment and levels are left out. Its PAW file is pslibrary's, regenerated with an added f projector that was set by agreement with VASP."], "caution": "Some of these results are doubtful; see the notes after them.", "structure": {"cell": {"a": 7.083, "b": 4.133, "c": 7.91}, "sites": [["Tb", "4c", 0.0297, 0.25, 0.1936], ["Pd", "4c", 0.144, 0.25, 0.5631], ["As", "4c", 0.2488, 0.25, 0.8811]], "relaxed_in": "r²SCAN", "starting_structure": "a calculated one from the Materials Project"}, "values": {"electron_phonon_coupling_lambda": null, "superconducting_temperature_without_4f_moments_K": null}, "ground_state": {"method": "r²SCAN", "program": "our DFT code", "energy_above_hull_meV_per_atom": 0, "magnetic_order_without_4f_moments": "none"}, "notes_on_the_results": {"notes": ["No value is given. It is a semimetal or a poor metal, with a plasma energy of 0.4 eV in r²SCAN, whose few carriers depend too much on the functional and the mesh. There were 2 runs, in which the phonons' mesh, the k-points and the Fermi surface's mesh stood for supercells of the following widths. At 11, 34 and 92 Å, the run couldn't be completed. At 13, 27 and 108 Å, the plasma energy was too low, and λ was 0.013.", "The run's numbers follow all the same. They may be far off.", "Coupling: λ = 0.01, with 0.01 states per eV per atom at r²SCAN's Fermi level. The density of states is averaged over much less than 0.1 eV, and a mean over that range differs from it. The phonons that couple have a logarithmic mean of 14.4 meV and a root mean square of 17.2 meV, so λ⟨ω²⟩ = 4 meV². That product goes inversely as the mass of the atoms that move, so it weighs light atoms most, and compares the strength of scattering only between crystals of like masses. The highest phonon is 26.6 meV.", "Phonons under 14.2 meV give half of λ. By wavevector, the 2% of the zone that couples most strongly gives half. The three lowest of the 36 branches give 6%. By the atoms that move, Tb gives 0.00, Pd gives 0.00 and As gives 0.01.", "Transition: the isotropic Eliashberg equations give none down to 0.1 K with an assumed repulsion of μ* = 0.13, or even 0.10.", "The coupling makes the electrons 1 + λ = 1.01 times as heavy, and with that their heat capacity over the temperature is γ = 0.04 mJ/(mol K²) per formula unit. The bands alone give a plasma energy of E = 0.4 eV and a Fermi speed of v = 0.43 × 10⁶ m/s, in the mean over directions. With no isotropic transition, no gap, penetration depth or coherence length is given.", "With an eighth of the points on the mesh for the Fermi surface, λ comes out 51% higher. That is usually mostly the coarser mesh's own error, and no error bar. The density of states on the mesh for the Fermi surface is 60% above the converged one, so λ is probably about as much too high. The figure that is given for the states at the Fermi level is the converged one, and not the mesh's. These numbers are from the run at 13, 27 and 108 Å. At q = (0, 0, 0.5), q = (0, 0.5, 0.5), q = (0.5, 0, 0) and q = (0.5, 0.5, 0) in the reciprocal axes of the cell that is given, where a distortion would double the primitive cell, the phonons are merely interpolated, so an instability there could be missed. The usual correction of the interpolated phonons, from a finer mesh of k-points, couldn't be had, so they are interpolated plainly, which can put λ a fifth or more off.", "The remaining notes are on the crystal's structure and ground state.", "The ground state's bands, in r²SCAN, touch or overlap only slightly, and that functional can close a real gap."]}, "run_times": {"this_property": ["Our DFT code, r²SCAN single point, 2 runs (12 atoms): 13 s (54 k-points) and 29 s (192 k-points) on 4 vCPUs (Intel Xeon).", "Our DFT code, r²SCAN single point (12 atoms, 400 k-points): 14 s on 16 vCPUs (Intel Xeon).", "Our DFT code, r²SCAN relaxation (12 atoms, 90 k-points, 2 steps): 5 s on 16 vCPUs (AMD EPYC).", "Our DFT code, r²SCAN DFPT electron–phonon coupling with its ground state, Boltzmann resistivity and Eliashberg equations, stopped by an error (12 atoms, 216 k-points, 8-point q-mesh): 81 min on 60 vCPUs (Intel Xeon).", "Our DFT code, r²SCAN DFPT electron–phonon coupling with its ground state, Boltzmann resistivity and Eliashberg equations (12 atoms, 64 k-points, 8-point q-mesh, 4,096-point fine k- and q-mesh): 32 min on 60 vCPUs (Intel Xeon).", "Together these used 113 vCPU-hours."]}}